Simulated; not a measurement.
{"formula": "Li2Nb4O11", "space_group": "C2/c", "property": "electric field gradients and quadrupole couplings", "method": {"name": "r²SCAN", "program": "dft", "known_error": "In our tests on 74 crystals, 83 quadrupole couplings of various elements lay typically 10% from the measured ones, and within 25% four times in five, though small ones can be far off."}, "notes": ["The gradients are for atoms at rest. Vzz is the tensor's principal value of largest size. A coupling is the size of eQVzz/h, for the isotope's tabulated quadrupole moment Q (Stone, IAEA, INDC(NDS)-0833, 2021). A site's number counts its element's sites in the structure's order.", "The remaining notes are on the crystal's structure and ground state.", "In a wide-gap oxide of Ti, V, Nb, Ta, Mo or W, the gap in r²SCAN is typically 0 to 15% below the measured edge of absorption, by our tests."], "caution": "Some of these results are doubtful; see the notes after them.", "structure": {"cell": {"a": 10.968, "b": 6.156, "c": 12.712, "beta": 106.84}, "sites": [["Li", "8f", 0.1075, 0.2563, 0.5588], ["Nb", "4c", 0.25, 0.25, 0], ["Nb", "4e", 0, 0.617, 0.25], ["Nb", "8f", 0.1755, 0.0749, 0.2486], ["O", "4e", 0, 0.9913, 0.25], ["O", "8f", 0.077, 0.3374, 0.9079], ["O", "8f", 0.1152, 0.3656, 0.2474], ["O", "8f", 0.1576, 0.2532, 0.7206], ["O", "8f", 0.1693, 0.0731, 0.0935], ["O", "8f", 0.2465, 0.0093, 0.4058]], "relaxed_in": "r²SCAN", "starting_structure": "a calculated one from the Materials Project"}, "values": {"sites": {"Li": {"Vzz_1e21_V_per_m2": 0.055, "asymmetry": 0.97, "isotope": "7Li", "quadrupole_coupling_size_MHz": 0.053, "highest_NQR_line_MHz": 0.031}, "Nb1": {"Vzz_1e21_V_per_m2": 1.35, "asymmetry": 0.38, "Vzz_axis": "at 61° to its shortest bond (to O)", "isotope": "93Nb", "quadrupole_coupling_size_MHz": 10.5, "highest_NQR_line_MHz": 1.72}, "Nb2": {"Vzz_1e21_V_per_m2": 8.94, "asymmetry": 0.37, "Vzz_axis": "along b", "isotope": "93Nb", "quadrupole_coupling_size_MHz": 69.2, "highest_NQR_line_MHz": 11.4}, "Nb3": {"Vzz_1e21_V_per_m2": 10.9, "asymmetry": 0.47, "Vzz_axis": "at 49° to its shortest bond (to O)", "isotope": "93Nb", "quadrupole_coupling_size_MHz": 84.7, "highest_NQR_line_MHz": 13.9}, "O1": {"Vzz_1e21_V_per_m2": 1.98, "asymmetry": 0.51, "isotope": "17O", "quadrupole_coupling_size_MHz": 1.23, "highest_NQR_line_MHz": 0.352}, "O2": {"Vzz_1e21_V_per_m2": -1.65, "asymmetry": 0.34, "isotope": "17O", "quadrupole_coupling_size_MHz": 1.02, "highest_NQR_line_MHz": 0.3}, "O3": {"Vzz_1e21_V_per_m2": 2.73, "asymmetry": 0.42, "isotope": "17O", "quadrupole_coupling_size_MHz": 1.69, "highest_NQR_line_MHz": 0.492}, "O4": {"Vzz_1e21_V_per_m2": -2.68, "asymmetry": 0.55, "isotope": "17O", "quadrupole_coupling_size_MHz": 1.66, "highest_NQR_line_MHz": 0.472}, "O5": {"Vzz_1e21_V_per_m2": -2.19, "asymmetry": 0.58, "isotope": "17O", "quadrupole_coupling_size_MHz": 1.35, "highest_NQR_line_MHz": 0.384}, "O6": {"Vzz_1e21_V_per_m2": -1.86, "asymmetry": 0.93, "isotope": "17O", "quadrupole_coupling_size_MHz": 1.15, "highest_NQR_line_MHz": 0.307}}}, "ground_state": {"method": "r²SCAN", "program": "dft", "energy_above_hull_meV_per_atom": 47, "magnetic_order": "none"}, "notes_on_the_results": {"notes": ["By Löwdin's projections, Nb1's d orbitals hold 2.96 electrons, and dxy + dx²−y² − (dxz + dyz)/2 − dz² is +0.03, with z along the axis of Vzz; Nb2's d orbitals hold 2.99 electrons, and dxy + dx²−y² − (dxz + dyz)/2 − dz² is +0.02, with z along the axis of Vzz; Nb3's d orbitals hold 3.00 electrons, and dxy + dx²−y² − (dxz + dyz)/2 − dz² is +0.03, with z along the axis of Vzz. These counts move charge from anions to cations, so they compare only between sites with like neighbours, and to about 0.03 electron. A positive imbalance makes Vzz more positive, but uneven p orbitals, which aren't counted, often outweigh it.", "Where the asymmetry is near 1, Vzz's sign and axis say little."]}, "run_times": {"this_property": ["r²SCAN single point with electric field gradients (34 atoms, 100 k-points): 11 s on 16 vCPUs (AMD EPYC).", "r²SCAN single point (34 atoms, 100 k-points): 19 s on 16 vCPUs (AMD EPYC).", "Together these used 8.0 vCPU-minutes."]}}